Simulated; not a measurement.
{"formula": "KBa2IrO4", "space_group": "I4/mmm", "property": "magnetic ground state among collinear orders", "method": {"name": "r²SCAN", "program": "dft", "known_error": "On insulators without a U in our tests, it told rightly whether a magnet has a net moment or is an antiferromagnet in 124 of 135, missed measured ordered moments by 0.4 μB on average, and gave an order to 9 of 22 that really have none. Its competing phases and elements may have used any of our builds. Put on one zero, their energies agreed within 0.13 meV per atom in nine of ten, but about one magnetic run in fifty ended in another state."}, "notes": ["The moments are spins alone, and a site's is that within a sphere whose radius is about 0.4 of its atom's shortest bond. That holds only a third to three quarters of a 4d or 5d ion's spin.", "The values with spin–orbit coupling rest on a further run, with no atom moved and the spins started along c. All the others leave it out.", "The magnetic orders were compared without spin–orbit coupling, which is strong on Ir, and can change which is lowest."], "caution": "Some of these results are doubtful; see the notes after them.", "structure": {"cell": {"a": 6.297, "c": 7.185}, "sites": [["K", "2a", 0, 0, 0], ["Ba", "4d", 0, 0.5, 0.25], ["Ir", "2b", 0, 0, 0.5], ["O", "8h", 0.2799, 0.2799, 0]], "relaxed_in": "r²SCAN", "starting_structure": "a calculated one from the Alexandria database"}, "values": {"magnetic_order": "antiferromagnetic", "kind_of_order_is_decided_in_this_method": true, "net_moment_μB_per_formula_unit": 0.0, "site_moments_μB": {"Ir": [0.85, -0.85], "O": [0.24, -0.24, 0.04, -0.04]}, "with_spin_orbit": {"sizes_of_spin_moments_μB": {"Ir": 0.8, "O": {"from": 0.04, "to": 0.22}}}, "without_it_on_the_same_k_points": {"sizes_of_spin_moments_μB": {"Ir": 0.85, "O": {"from": 0.04, "to": 0.24}}}, "list_of_orders_from_another_structure_or_filling": [{"order": "spins opposed in half of the Ir–Ir pairs at 5.71 Å, half at 6.29 Å and all at 7.18 Å", "energy_meV_per_magnetic_atom": -82}, {"order": "the ground state's order (spins opposed in half of the Ir–Ir pairs at 5.71 Å, all at 6.29 Å and none at 7.18 Å)", "energy_meV_per_magnetic_atom": -34}, {"order": "spins opposed in all of the Ir–Ir pairs at 5.71 Å, none at 6.29 Å and none at 7.18 Å", "energy_meV_per_magnetic_atom": -2.7}, {"order": "spins opposed in half of the Ir–Ir pairs at 5.71 Å, none at 6.29 Å and all at 7.18 Å", "energy_meV_per_magnetic_atom": -1.0}, {"order": "parallel spins", "energy_meV_per_magnetic_atom": 0}]}, "ground_state": {"method": "r²SCAN", "program": "dft", "energy_above_hull_meV_per_atom": 18}, "notes_on_the_results": {"notes": ["By their coarse meshes of k-points, the list's energies can be several meV off.", "Spins are opposed in half of the Ir–Ir pairs at 5.72 Å and in all at 6.30 Å. The spins form alternating (110) layers, 4.5 Å apart.", "This is the lowest state found from nine collinear starts. The list's distances and energies, per Ir, are from rougher runs with fewer k-points, on the structure to which parallel spins first relaxed. With the two compared states relaxed and with the full k-points, this state lies 9.0 meV per Ir below parallel spins. The order that is lowest in the list ends 67 meV per Ir above this one. The list leaves out further states, from +9.0 up. In the list, the states at −34, −2.7, −1.0 and 0 are metals.", "The starting structure's symmetry leaves electrons in a partly filled degenerate level, which this order's lower symmetry splits. Parallel spins weren't found with the same distortion, so the small difference between the two may hold more than a coupling of the spins.", "In its magnetic order, a distortion strains the crystal by up to 1.8% and shifts atoms by up to 0.03 Å, which is averaged out in the structure that is given. Before that averaging, Ir has 4 O (2 at 1.90 and 2 at 2.02 Å).", "The list is from before parallel spins gained 169 meV per Ir, so its differences hold much of that gain, and aren't couplings of the spins.", "Without a U, the gap in r²SCAN of a compound with moments on an open d shell can be several times too narrow."]}}